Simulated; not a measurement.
{"formula": "Ti4MnFe", "space_group": "P4/mmm", "property": "Bader charges", "method": {"name": "r²SCAN, with Bader's analysis of the density", "program": "our DFT code", "known_error": "In our tests on over 100 crystals, our DFT code's and VASP's mean charges of an element differed by 0.01 e in the median, and by about 0.3 e at most, in perchlorates, where our DFT code's match a calculation with all the electrons."}, "notes": ["A Bader charge is not an oxidation state: in a salt it's usually smaller, and in an alloy it also counts how the atoms share the space.", "Our own script averages the atoms' charges, and gives any maximum of the density on a bond between two like atoms of a non-metal or metalloid to those atoms.", "Electrons between the atoms, as in an electride, count as an atom's unless the density has a maximum there.", "The remaining notes are on the crystal's structure and ground state.", "r²SCAN puts the magnetic metals Cr, Fe and Co too low in energy beside many of their compounds, so one that has been made can seem unstable, most of all where that element is among its competing phases.", "r²SCAN can give a metal moments that are too large, or that the real one lacks, and can choose the wrong order."], "values": {"mean_charges_e": {"Ti": 0.83, "Mn": -1.65, "Fe": -1.68}, "mean_basin_volumes_Å3": {"Ti": 12.6, "Mn": 19.0, "Fe": 19.2}}, "structure": {"cell": {"a": 3.037, "c": 9.611}, "sites": [["Ti", "2g", 0, 0, 0.3519], ["Ti", "2h", 0.5, 0.5, 0.1454], ["Mn", "1a", 0, 0, 0], ["Fe", "1d", 0.5, 0.5, 0.5]], "relaxed_in": "r²SCAN", "starting_structure": "a calculated one from the Alexandria database"}, "ground_state": {"method": "r²SCAN", "program": "our DFT code", "energy_above_hull_meV_per_atom": 40, "magnetic_order": "ferrimagnetic"}, "run_times": {"this_property": ["Our DFT code, r²SCAN single point with Bader charges (6 atoms, 972 k-points, spin-polarised): 64 s on 4 vCPUs (AMD EPYC)."]}}